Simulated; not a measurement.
{"formula": "Ca6Ag5Au", "space_group": "Cmmm", "property": "optical response and colour of a metal", "method": {"name": "r²SCAN", "program": "dft", "known_error": "In our tests on 21 metals, its reflectance near 633 nm missed the measured one by 4 percentage points in the median, but by 19 to 28 in copper, TiN and AuAl₂, and in an earlier test by 38 in VN."}, "notes": ["The spectrum is that of independent particles, without local fields or spin–orbit coupling. The free electrons' damping isn't calculated, but taken as 0.1 eV. The transitions between bands are smeared by 0.1 eV, and their lifetimes, which would smooth peaks and dips, are left out.", "A reflectance is a flat surface's at normal incidence, and the colour is that of its mirror reflection in daylight. They and ε are means over polarisations. The film is free-standing and has that mean ε, and the sunlight is AM1.5G. The sphere is far smaller than the wavelength, and a value for a range is a mean over photon energy. The dip is the lowest clear local minimum from 390 to 750 nm, and its place is only rough.", "r²SCAN puts the filled d bands of Ag too high, so any transitions from them begin too low, in a true metal by some tenths of an eV.", "The lowest plasmon is taken as the first energy at which ε₁ rises through zero with an ε₂ under 2, or under 5 if that zero is sharp. The strongest peak of energy loss can lie far higher. Over 8 eV ε₁ often grazes zero, so the plasmon can be many eV wide, and another zero could have counted. Its energy hasn't been tested against measurement."], "values": {"unscreened_plasma_energy_of_free_electrons_eV": 5.9, "least_unscreened_plasma_energy_over_polarisations_eV": 5.85, "polarisation_of_plasmon_and_onset": "none, as they are those of the mean ε", "lowest_plasmon_eV": 10.25, "interband_onset_eV": null, "reflectance_percent": {"450 nm": 51, "550 nm": 65, "633 nm": 65, "650 nm": 63}, "permittivity_at_633_nm": {"ε1": -8.4, "ε2": 9.5}, "dip_in_reflectance": {"wavelength_nm": 690, "reflectance_percent": 58}, "interband_ε2": {"0.5 eV": 9.5, "0.75 eV": 3.5, "1 eV": 3.3, "1.25 eV": 5.0, "1.5 eV": 6.3, "2 eV": 8.2, "3 eV": 4.0, "5 eV": 3.0}, "plasmonic_quality_−ε1/ε2_at_633_nm": 0.89, "colour_CIELAB": {"L*": 84, "a*": -2, "b*": 11, "C*": 11}, "sunlight_absorbed_by_an_opaque_piece_percent": 29, "daylight_through_a_10_nm_film_percent": 50, "width_of_hyperbolic_range_eV": 0.0, "absorption_of_a_small_sphere_in_water_um2_per_um3": {"400 to 700 nm": 46, "700 to 1350 nm": 7.6}, "mean_interband_ε2_from_800_to_2500_nm": 4.8}, "structure": {"cell": {"a": 5.199, "b": 15.61, "c": 7.307}, "sites": [["Ca", "4k", 0, 0, 0.2558], ["Ca", "8n", 0, 0.3362, 0.2522], ["Ag", "2b", 0.5, 0, 0], ["Ag", "4i", 0, 0.1672, 0], ["Ag", "4j", 0, 0.1718, 0.5], ["Au", "2c", 0.5, 0, 0.5]], "relaxed_in": "r²SCAN", "starting_structure": "a calculated one from the Alexandria database"}, "ground_state": {"method": "r²SCAN", "program": "dft", "energy_above_hull_meV_per_atom": 28, "magnetic_order": "none"}, "notes_on_the_results": {"notes": ["The free electrons' plasma energy is 5.90 eV (5.9 along a, 5.8 along b and 5.9 along c). The mean ε₁ first rises through zero at 3.96 eV, but with an ε₂ of 2.4 that is too damped to count as a plasmon. With such a loss a zero counts only if its width is under a fifth of its energy, and this one's width is 1.03 eV. The lowest zero that is sharp, or has little loss, is the plasmon at 10.25 eV.", "Up to 8 eV, the mean ε₂ of the transitions between bands has local peaks of 10 at 1.9 eV and 5.0 at 4.6 eV. It is already over 1 at 0.3 eV, the lowest energy that is looked at, so no onset is given. A clear window, in which it stays under 1 just above the plasmon, is looked for only where the plasmon lies under 5 eV.", "Between 0.5 and 5 eV, a small sphere of it in water absorbs with its most prominent peak at 3.36 eV, where its cross-section for each volume is 84 μm² per μm³ and ε is −1.8 + 3.4i. The sphere's plasmon needs ε₁ near −3.5 and a small ε₂.", "From 6.26 eV to 6.37 eV, ε₁ is negative for one polarisation and positive for another, and that is the widest of several such stretches. But to count as hyperbolic it has to be larger in size than ε₂ in both, and no such range is 0.05 eV wide. Within that stretch it comes nearest at 6.30 eV, where ε is −0.12 + 3.6i along a, 0.10 + 3.5i along b and 0.03 + 3.5i along c."]}, "run_times": {"this_property": ["r²SCAN single point with independent-particle optics (12 atoms, 192 k-points, 96-point k-mesh for the optics, 202 bands, k·p interpolation between the k-points): 2.6 min on 4 vCPUs (AMD EPYC)."]}}